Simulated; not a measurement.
{"material": "amorphous SiO₂/largely crystalline HfO₂ with an oxide layer of 50% P and 50% W", "family": "dipole layers between amorphous silica and largely crystalline hafnia", "design": {"dopant": "W", "codopant": "P", "share": 50}, "added_cations_1e14_per_cm2": {"P": 3.63, "W": 3.63}, "method": "Learned potentials made this structure. NEP89 quenched the two films, and PET-MAD relaxed them, and then, with every mass set to 25 u, melted the middle of the stack at 5000 K, held it at 3200 K for 4.5 ps, cooled it to 1400 K in 9 ps and then to 100 K, and relaxed it. r²SCAN at 500 eV (PAW, Γ point, dipole correction) then relaxed it for up to 12 steps, towards 0.12 eV/Å. Atoms tagged 0 stayed where the potentials put them, and those tagged 2 moved as one body. The undoped stacks' and crystalline oxides' values were calculated beforehand in the DFT code, with the same PAW files. A threshold shift is the vacuum step of a blank, which is the same stack with a layer of HfO₂, less this stack's. In trials with P alone, no chain of bonds joined the silica to the hafnia in 3 of 16 cells. The shift of such a cell is that of two separate faces with the oxide between them, and not of a bonded gate stack.", "check_against_measurements": "This method missed its check: for six elements, differences between mean shifts were 0.32 V off, where 0.25 was allowed and predicting no change gives 0.44. That supports a large change's direction, and not its size. The other quantities are unchecked. No measured shift was compared for P. No measured shift was compared for W.", "limits": "There is no silicon channel, gate metal or fixed charge, and the layer was put at the interface by hand. The potentials have no explicit long-range electrostatics. PET-MAD's energies favour large dipoles more than r²SCAN's do, so it probably exaggerates differences between layers. The slab's free faces can set its gap. The melt's height is fixed by an assumed volume for each oxide, which the added thickness mostly repeats.", "note": "This is one small glass. Its step scatters from glass to glass by 0.6 to 1.2 V, depending on the layer, so only the mean of many is a prediction. A state's shares are as the DFT code divides it among the atoms, and another division would give other shares.", "zero_of_the_shifts": "The blank only adds HfO₂ to HfO₂, which should shift nothing, yet its vacuum step lies 0.26 ± 0.05 V from that of the stack with no layer, for an unknown cause. So the zero of these shifts is unsure by about that much, and those from the blank were mostly more negative than the measured ones.", "threshold_shift_of_all_cells_V": {"mean": -0.335, "standard_error": 0.097, "cells": 124, "mean_from_the_stack_with_no_layer": -0.058}, "r2SCAN": {"vacuum_step_hafnia_less_silica_eV": -1.286, "slab_gap_eV": 2.779, "highest_filled_state_shares": {"Si": 0.0, "O": 0.96, "Hf": 0.04, "W": 0.0, "P": 0.0}, "lowest_empty_state_shares": {"Si": 0.0, "O": 0.38, "Hf": 0.03, "W": 0.59, "P": 0.0}, "threshold_shift_V": -0.33, "largest_force_left_eV_per_angstrom": 0.114, "dopants": {"P": {"effective_coordination_number": 3.84, "oxygen_bond_angstrom": 1.541, "share_of_its_oxygens_on_Si": 0.14, "share_of_its_oxygens_on_Hf": 0.5}, "W": {"effective_coordination_number": 4.25, "oxygen_bond_angstrom": 1.816, "share_of_its_oxygens_on_Si": 0.19, "share_of_its_oxygens_on_Hf": 0.5}}, "Si_O_Si_bridges": 46, "oxygens_on_one_Si": 5, "O_O_bonds": 0}, "structure_from_the_learned_potentials": {"cell_angstrom": [10.5, 10.5, 30.0], "elements": "Si O Si O O O O O O Si O O O O Si Si O Si O Si O O O O Si O Si Si O O Si O O Si Si Si O O O Si O Si O O O Si Si Si Si O O O O O O O O O O O Si Si O O Si O O Si O O O O Hf O O O O O O O O O O O Hf Hf Hf O Hf O O O O O Hf Hf O O Hf O Hf O O O Hf O O O O Hf Hf O O Hf O O O O Hf Hf O O Hf Hf O O Hf O O Hf O O O Hf Hf O O O Hf O Hf O Hf O W W O O O O O W O O O O P O O O O O O W P O P P O O O O O O", "tags": "111010101100101011100001100001100000100110101101111001101110001000011100111121222112111212221112212122221211222122212111211211122111122112212222111111111111111111111111111111", "positions_angstrom": [[3.705, 9.919, 11.353], [3.469, 2.401, 12.373], [9.84, 1.879, 11.54], [9.895, 1.526, 5.965], [2.95, 5.553, 15.426], [2.95, 8.216, 5.243], [2.55, 7.414, 13.793], [3.954, 6.67, 8.668], [6.186, 2.592, 12.022], [2.098, 1.731, 11.78], [7.539, 0.433, 5.197], [5.524, 9.154, 5.168], [2.283, 0.12, 11.715], [8.316, 4.594, 7.609], [6.964, 8.938, 10.688], [4.426, 3.384, 8.491], [4.255, 9.255, 12.73], [7.243, 4.267, 8.793], [4.666, 4.428, 17.317], [0.412, 2.685, 6.508], [1.203, 8.597, 7.154], [1.874, 0.763, 8.133], [1.94, 2.366, 6.092], [7.359, 5.504, 9.817], [8.207, 6.185, 10.991], [10.326, 4.081, 5.943], [7.068, 9.426, 5.638], [8.041, 10.284, 8.238], [0.317, 2.795, 8.137], [5.821, 8.276, 9.713], [5.69, 9.172, 13.56], [9.375, 7.399, 7.189], [2.1, 6.208, 6.737], [9.219, 7.242, 5.571], [4.06, 9.236, 5.898], [2.875, 1.327, 6.943], [8.49, 6.065, 14.88], [3.12, 4.274, 8.163], [8.546, 5.795, 5.246], [7.624, 2.545, 11.27], [6.567, 7.786, 13.904], [1.636, 7.568, 5.965], [8.062, 7.778, 10.92], [5.764, 4.244, 8.138], [7.376, 2.905, 9.697], [4.751, 2.201, 11.358], [8.265, 1.59, 6.074], [4.397, 8.224, 8.941], [0.524, 6.762, 10.235], [4.562, 3.124, 10.067], [7.616, 10.109, 9.761], [0.289, 7.352, 5.038], [3.415, 0.221, 5.899], [2.176, 5.321, 13.038], [3.442, 8.96, 10.056], [9.588, 9.929, 7.902], [9.794, 5.905, 10.799], [4.707, 0.641, 10.893], [8.389, 1.151, 11.796], [7.849, 1.303, 7.652], [10.303, 8.498, 7.952], [2.657, 5.803, 8.212], [1.445, 5.886, 9.271], [7.112, 9.356, 7.27], [8.732, 4.411, 6.065], [4.313, 8.902, 7.449], [8.168, 8.371, 5.037], [1.003, 1.733, 9.139], [10.309, 1.199, 10.112], [0.05, 8.097, 9.486], [4.19, 2.051, 7.588], [7.878, 3.098, 5.572], [2.237, 1.126, 17.259], [3.454, 8.091, 19.962], [5.59, 3.893, 19.711], [0.656, 4.089, 17.524], [0.728, 4.214, 24.962], [4.002, 3.203, 21.292], [4.23, 4.215, 24.962], [0.73, 9.464, 24.963], [9.482, 1.805, 22.953], [4.678, 8.703, 15.114], [0.665, 5.893, 21.261], [7.73, 9.462, 24.962], [9.657, 7.206, 20.858], [0.629, 4.723, 19.593], [6.227, 7.269, 20.721], [4.231, 9.463, 24.962], [7.567, 10.145, 19.491], [5.981, 9.78, 23.143], [5.978, 1.807, 22.953], [9.481, 9.78, 23.142], [0.994, 1.873, 18.899], [8.42, 1.656, 15.991], [9.931, 2.317, 17.615], [2.479, 8.313, 24.533], [4.227, 7.023, 24.9], [6.225, 6.089, 16.079], [9.481, 3.063, 24.535], [0.834, 3.272, 21.048], [4.23, 5.648, 23.432], [7.732, 4.214, 24.963], [7.732, 7.022, 24.903], [4.232, 1.773, 24.91], [4.276, 10.238, 19.378], [2.48, 4.532, 23.144], [4.15, 0.564, 21.274], [4.492, 5.706, 21.081], [9.481, 4.527, 23.14], [5.98, 3.063, 24.536], [9.481, 8.312, 24.534], [5.818, 9.019, 19.864], [0.73, 7.021, 24.907], [4.232, 0.401, 23.437], [2.474, 7.059, 22.949], [0.465, 1.215, 16.463], [0.731, 1.772, 24.908], [7.607, 4.039, 17.568], [2.604, 4.543, 17.105], [7.746, 4.737, 19.595], [2.482, 1.81, 22.954], [9.022, 1.005, 19.024], [9.569, 1.978, 20.816], [2.48, 3.065, 24.537], [3.418, 1.546, 19.037], [0.673, 0.662, 21.3], [2.233, 1.841, 20.726], [5.982, 4.531, 23.145], [5.981, 7.056, 22.951], [5.957, 2.127, 20.928], [7.676, 3.168, 20.966], [9.446, 5.956, 19.311], [7.733, 0.657, 21.285], [7.732, 0.398, 23.435], [0.73, 5.65, 23.433], [7.324, 10.103, 17.366], [7.803, 5.962, 21.326], [7.73, 1.772, 24.905], [0.732, 0.4, 23.436], [5.866, 2.172, 16.428], [7.732, 5.647, 23.433], [9.484, 7.056, 22.951], [5.98, 8.313, 24.533], [2.481, 9.784, 23.145], [6.908, 0.767, 16.069], [2.118, 8.038, 18.831], [6.376, 10.453, 14.499], [9.061, 3.357, 11.532], [0.654, 1.982, 12.495], [1.763, 6.285, 18.356], [2.01, 2.348, 10.258], [6.986, 6.018, 14.14], [4.659, 10.021, 17.283], [9.474, 3.511, 19.386], [1.475, 7.225, 11.507], [6.512, 4.115, 14.641], [3.282, 5.988, 14.018], [3.127, 8.026, 17.031], [0.01, 6.798, 13.556], [8.1, 8.44, 20.485], [2.837, 2.784, 16.427], [6.498, 6.267, 19.133], [7.53, 5.654, 12.388], [6.202, 4.334, 16.46], [1.33, 6.738, 12.97], [2.266, 9.87, 18.535], [4.244, 4.388, 20.321], [3.801, 9.218, 16.238], [6.569, 9.483, 12.138], [0.575, 8.256, 19.763], [6.014, 0.977, 19.317], [3.011, 4.405, 19.388], [2.72, 10.201, 15.797], [4.688, 5.875, 13.59]]}, "structure_after_r2SCAN": {"cell_angstrom": [10.5, 10.5, 30.0], "elements": "Si O Si O O O O O O Si O O O O Si Si O Si O Si O O O O Si O Si Si O O Si O O Si Si Si O O O Si O Si O O O Si Si Si Si O O O O O O O O O O O Si Si O O Si O O Si O O O O Hf O O O O O O O O O O O Hf Hf Hf O Hf O O O O O Hf Hf O O Hf O Hf O O O Hf O O O O Hf Hf O O Hf O O O O Hf Hf O O Hf Hf O O Hf O O Hf O O O Hf Hf O O O Hf O Hf O Hf O W W O O O O O W O O O O P O O O O O O W P O P P O O O O O O", "tags": "111010101100101011100001100001100000100110101101111001101110001000011100111121222112111212221112212122221211222122212111211211122111122112212222111111111111111111111111111111", "positions_angstrom": [[3.675, 9.9, 11.302], [3.46, 2.378, 12.367], [9.832, 1.852, 11.533], [9.895, 1.526, 5.965], [2.901, 5.291, 15.236], [2.95, 8.216, 5.243], [2.539, 7.277, 13.767], [3.954, 6.67, 8.668], [6.181, 2.57, 12.002], [2.085, 1.722, 11.768], [7.539, 0.433, 5.197], [5.524, 9.154, 5.168], [2.265, 0.114, 11.674], [8.316, 4.594, 7.609], [6.965, 8.879, 10.646], [4.426, 3.384, 8.491], [4.185, 9.144, 12.638], [7.244, 4.252, 8.785], [4.552, 4.234, 17.146], [0.412, 2.685, 6.508], [1.203, 8.597, 7.154], [1.874, 0.763, 8.133], [1.94, 2.366, 6.092], [7.36, 5.488, 9.801], [8.219, 6.139, 10.978], [10.326, 4.081, 5.943], [7.068, 9.426, 5.638], [8.041, 10.284, 8.238], [0.317, 2.795, 8.137], [5.829, 8.235, 9.664], [5.611, 9.019, 13.465], [9.375, 7.399, 7.189], [2.1, 6.208, 6.737], [9.219, 7.242, 5.571], [4.06, 9.236, 5.898], [2.875, 1.327, 6.943], [8.463, 6.019, 14.876], [3.12, 4.274, 8.163], [8.546, 5.795, 5.246], [7.622, 2.517, 11.258], [6.512, 7.644, 13.8], [1.636, 7.568, 5.965], [8.063, 7.729, 10.914], [5.764, 4.244, 8.138], [7.376, 2.888, 9.687], [4.743, 2.182, 11.35], [8.265, 1.59, 6.074], [4.399, 8.213, 8.92], [0.512, 6.766, 10.22], [4.551, 3.11, 10.064], [7.623, 10.073, 9.757], [0.289, 7.352, 5.038], [3.415, 0.221, 5.899], [2.085, 5.259, 12.867], [3.428, 8.961, 10.0], [9.588, 9.929, 7.902], [9.808, 5.871, 10.779], [4.696, 0.62, 10.891], [8.38, 1.122, 11.784], [7.849, 1.303, 7.652], [10.303, 8.498, 7.952], [2.657, 5.803, 8.212], [1.454, 5.898, 9.277], [7.112, 9.356, 7.27], [8.732, 4.411, 6.065], [4.313, 8.902, 7.449], [8.168, 8.371, 5.037], [0.996, 1.729, 9.136], [10.304, 1.181, 10.102], [0.029, 8.1, 9.486], [4.19, 2.051, 7.588], [7.878, 3.098, 5.572], [2.117, 0.886, 17.043], [3.33, 7.83, 19.785], [5.467, 3.652, 19.502], [0.556, 3.838, 17.327], [0.59, 3.972, 24.743], [3.879, 2.961, 21.092], [4.092, 3.973, 24.743], [0.591, 9.222, 24.744], [9.343, 1.563, 22.734], [4.628, 8.515, 14.971], [0.53, 5.664, 21.049], [7.592, 9.22, 24.743], [9.531, 6.977, 20.642], [0.51, 4.505, 19.382], [6.088, 7.038, 20.496], [4.093, 9.221, 24.743], [7.453, 9.907, 19.293], [5.842, 9.538, 22.924], [5.84, 1.565, 22.734], [9.343, 9.538, 22.923], [0.87, 1.608, 18.687], [8.29, 1.443, 15.842], [9.82, 2.089, 17.406], [2.341, 8.071, 24.314], [4.088, 6.781, 24.681], [6.108, 5.902, 15.941], [9.343, 2.821, 24.316], [0.719, 3.038, 20.824], [4.092, 5.406, 23.213], [7.594, 3.972, 24.744], [7.594, 6.779, 24.684], [4.093, 1.531, 24.69], [4.163, 10.015, 19.176], [2.342, 4.29, 22.925], [4.014, 0.316, 21.054], [4.36, 5.457, 20.862], [9.343, 4.285, 22.921], [5.842, 2.821, 24.317], [9.343, 8.07, 24.315], [5.697, 8.778, 19.618], [0.592, 6.779, 24.688], [4.093, 0.159, 23.218], [2.336, 6.817, 22.73], [0.358, 1.016, 16.229], [0.593, 1.53, 24.689], [7.511, 3.841, 17.379], [2.503, 4.285, 16.904], [7.641, 4.514, 19.403], [2.344, 1.568, 22.736], [8.89, 0.78, 18.817], [9.454, 1.743, 20.597], [2.342, 2.823, 24.318], [3.3, 1.325, 18.824], [0.54, 0.427, 21.082], [2.105, 1.602, 20.51], [5.843, 4.288, 22.926], [5.843, 6.814, 22.732], [5.842, 1.896, 20.719], [7.556, 2.94, 20.756], [9.324, 5.735, 19.096], [7.591, 0.426, 21.074], [7.593, 0.156, 23.216], [0.592, 5.408, 23.214], [7.184, 9.872, 17.188], [7.671, 5.734, 21.112], [7.592, 1.529, 24.686], [0.594, 0.158, 23.217], [5.745, 2.021, 16.293], [7.594, 5.405, 23.214], [9.345, 6.814, 22.732], [5.842, 8.071, 24.314], [2.343, 9.542, 22.926], [6.764, 0.588, 15.948], [2.012, 7.8, 18.632], [6.246, 10.333, 14.372], [9.057, 3.328, 11.528], [0.641, 1.948, 12.492], [1.653, 6.057, 18.134], [1.988, 2.36, 10.258], [6.982, 5.9, 14.098], [4.532, 9.908, 17.057], [9.366, 3.284, 19.184], [1.426, 7.275, 11.499], [6.535, 3.973, 14.497], [3.234, 5.815, 13.863], [3.112, 7.801, 16.875], [-0.016, 6.772, 13.546], [7.971, 8.208, 20.276], [2.753, 2.539, 16.216], [6.372, 6.03, 18.925], [7.564, 5.551, 12.355], [6.092, 4.128, 16.297], [1.288, 6.707, 12.93], [2.162, 9.634, 18.344], [4.122, 4.136, 20.112], [3.702, 9.012, 16.062], [6.507, 9.389, 12.081], [0.455, 8.019, 19.543], [5.89, 0.741, 19.115], [2.887, 4.151, 19.178], [2.572, 9.919, 15.592], [4.63, 5.706, 13.412]]}, "run_times": ["melt and quench of 2 cells with the learned potential PET-MAD, 64 runs (174 atoms): 2,220 to 6,675 s each on 4 vCPUs (AMD EPYC, Intel Xeon).", "r²SCAN relaxation, 128 runs (174 atoms): 137 to 687 s each on 16 vCPUs (AMD EPYC, Intel Xeon).", "HSE06 single point, 4 runs (174 atoms): 412 to 804 s each on 16 vCPUs (AMD EPYC, Intel Xeon)."]}